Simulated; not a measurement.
{"formula": "CuCm2O4", "space_group": "I4/mmm", "property": "magnetic ground state among collinear orders", "method": {"name": "r²SCAN+U (U = 3 eV on Cu)", "program": "dft", "known_error": "It can choose the wrong order, or give one to a crystal that really has none, and on three antiferromagnets of divalent Cu in our tests, r²SCAN with a U made the strongest coupling 1.3 to 1.9 times the measured one."}, "notes": ["The moments are spins alone, and a site's is that within a sphere whose radius is about 0.4 of its atom's shortest bond.", "The values with spin–orbit coupling rest on a further run, with no atom moved and the spins started along c. All the others leave it out.", "Nearly all the compounds of Cm from which the hull is built are copies of like elements' compounds, so a missing competing phase is likelier than usual.", "The fillings of the 5f orbitals in these states weren't compared, so some of the difference between them may not be a coupling of the spins."], "caution": "Some of these results are doubtful; see the notes after them.", "structure": {"cell": {"a": 3.929, "c": 12.118}, "sites": [["Cu", "2a", 0, 0, 0], ["Cm", "4e", 0, 0, 0.3516], ["O", "4c", 0, 0.5, 0], ["O", "4d", 0, 0.5, 0.25]], "relaxed_in": "r²SCAN+U (U = 3 eV on Cu)", "starting_structure": "a guess, made by putting other elements into another crystal's structure, with its cell estimated from like compounds, by learned potentials and a fit to DFT's volumes"}, "values": {"magnetic_order": "antiferromagnetic", "kind_of_order_is_decided_in_this_method": true, "net_moment_μB_per_formula_unit": 0.0, "site_moments_μB": {"Cu": [0.52, -0.52], "Cm": [6.33, -6.33]}, "with_spin_orbit": {"sizes_of_spin_moments_μB": {"Cu": 0.49, "Cm": 6.14}}, "without_it_on_the_same_k_points": {"sizes_of_spin_moments_μB": {"Cu": 0.53, "Cm": 6.33}}, "list_of_orders": [{"order": "the ground state's order (spins opposed in half of the Cm–Cu pairs at 3.30 Å, all of the Cm–Cm pairs at 3.55 Å, half at 3.72 Å, all of the Cu–Cu pairs at 3.93 Å, half of the Cm–Cu pairs at 4.25 Å and none of the Cm–Cm pairs at 5.30 Å)", "energy_meV_per_magnetic_atom": -43}, {"order": "spins opposed in half of the Cm–Cu pairs at 3.30 Å, none of the Cm–Cm pairs at 3.55 Å, half at 3.72 Å, all of the Cu–Cu pairs at 3.93 Å, all of the Cm–Cu pairs at 4.25 Å and all of the Cm–Cm pairs at 5.30 Å", "energy_meV_per_magnetic_atom": -40}, {"order": "spins opposed in half of the Cm–Cu pairs at 3.30 Å, none of the Cm–Cm pairs at 3.55 Å, half at 3.72 Å, all of the Cu–Cu pairs at 3.93 Å, none of the Cm–Cu pairs at 4.25 Å and all of the Cm–Cm pairs at 5.30 Å", "energy_meV_per_magnetic_atom": -40}, {"order": "parallel spins (no moment on Cu)", "energy_meV_per_magnetic_atom": 0}]}, "ground_state": {"method": "r²SCAN+U", "program": "dft", "energy_above_hull_meV_per_atom": 0}, "notes_on_the_results": {"notes": ["By their coarse meshes of k-points, the list's energies can be several meV off.", "Spins are opposed in half of the Cm–Cu pairs at 3.31 Å and in all of the Cm–Cm pairs at 3.60 Å. The pairs that O bridges at over 140° are Cu–O–Cu at 3.93 Å (180°), all opposed; and Cm–O–Cm at 5.33 Å (180°), all parallel.", "This is the lowest state found from 11 collinear starts. The list's distances and energies, per Cu or Cm atom, are from rougher runs with fewer k-points, on the structure relaxed from parallel spins. With the two compared states relaxed and with the full k-points, this state lies 47 meV per Cu or Cm atom below parallel spins. The list leaves out further states, from −15.4 up.", "The electrons with a U may settle in several states, and this is the lowest that a search found in this cell.", "The crystal comes out as a metal with its U, which suits insulators: a U favours moments, and an order of charges or orbitals that would open a gap can be missed.", "Spin–orbit coupling takes the ground state's density of states at the Fermi level from 0.14 to 0.27 per eV per atom."]}}